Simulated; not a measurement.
{"formula": "Ag3ZnCl6", "space_group": "Cmc2_1", "property": "electric field gradients and quadrupole couplings", "method": {"name": "r²SCAN", "program": "dft", "known_error": "In our tests on 74 crystals, none a known magnet or with a U, 83 quadrupole couplings lay typically 10% from the measured ones, but small ones can be far off, and in four salts with nearly degenerate d orbitals Fe's Mössbauer splittings were mostly 1.6 to 3 times too large."}, "notes": ["The gradients are for atoms at rest. Vzz is the tensor's principal value of largest size. A coupling is the size of eQVzz/h, for the isotope's tabulated quadrupole moment Q (Stone, IAEA, INDC(NDS)-0833, 2021). A site's number counts its element's sites in the structure's order.", "The gradients are those of the magnetic state, whose order, uneven filling of the orbitals or slight distortion can give a site a gradient or an asymmetry that the structure's symmetry forbids. Where it makes a site's atoms differ, the largest is given. An NQR line leaves out the hyperfine field of that order, which would split it.", "The remaining notes are on the crystal's structure and ground state.", "r²SCAN can choose the wrong magnetic order, or give one to a crystal that really has none."], "caution": "Some of these results are doubtful; see the notes after them.", "values": {"sites": {"Ag1": {"Vzz_1e21_V_per_m2": 0.89, "asymmetry": 0.9}, "Ag2": {"Vzz_1e21_V_per_m2": -3.72, "asymmetry": 0.94}, "Zn": {"Vzz_1e21_V_per_m2": -3.23, "asymmetry": 0.59, "isotope": "67Zn", "quadrupole_coupling_size_MHz": 9.52, "highest_NQR_line_MHz": 2.7}, "Cl1": {"Vzz_1e21_V_per_m2": 11.0, "asymmetry": 0.24, "Vzz_axis": "towards a neighbouring Zn", "isotope": "35Cl", "quadrupole_coupling_size_MHz": 21.8, "highest_NQR_line_MHz": 11.0}, "Cl2": {"Vzz_1e21_V_per_m2": 5.54, "asymmetry": 0.78, "Vzz_axis": "towards a neighbouring Zn", "isotope": "35Cl", "quadrupole_coupling_size_MHz": 10.9, "highest_NQR_line_MHz": 6.0}, "Cl3": {"Vzz_1e21_V_per_m2": -8.65, "asymmetry": 0.21, "Vzz_axis": "at 81° to its shortest bond (to Zn)", "isotope": "35Cl", "quadrupole_coupling_size_MHz": 17.1, "highest_NQR_line_MHz": 8.6}, "Cl4": {"Vzz_1e21_V_per_m2": 16.3, "asymmetry": 0.59, "Vzz_axis": "towards a neighbouring Ag", "isotope": "35Cl", "quadrupole_coupling_size_MHz": 32.2, "highest_NQR_line_MHz": 17.0}}}, "structure": {"cell": {"a": 10.545, "b": 14.039, "c": 6.344}, "sites": [["Ag", "4a", 0, 0.1207, 0], ["Ag", "8b", 0.1903, 0.4189, 0.0649], ["Zn", "4a", 0, 0.294, 0.6162], ["Cl", "4a", 0, 0.3109, 0.2674], ["Cl", "4a", 0, 0.4385, 0.7841], ["Cl", "8b", 0.1615, 0.2101, 0.7741], ["Cl", "8b", 0.1645, 0.0531, 0.2329]], "relaxed_in": "r²SCAN", "starting_structure": "a calculated one from the Alexandria database"}, "ground_state": {"method": "r²SCAN", "program": "dft", "energy_above_hull_meV_per_atom": 40, "magnetic_order": "antiferromagnetic"}, "notes_on_the_results": {"notes": ["By Löwdin's projections, Cl1's p orbital along the axis of Vzz holds 1.79 electrons, and the two across it 1.93 each on average; Cl3's p orbital along the axis of Vzz holds 1.94 electrons, and the two across it 1.82 each on average; Cl4's p orbital along the axis of Vzz holds 1.68 electrons, and the two across it 1.93 each on average. These counts move charge from anions to cations, so they compare only between sites with like neighbours, and to about 0.03 electron. In our tests such counts followed large changes of a gradient, but not always those of about 10%.", "Where the asymmetry is near 1, Vzz's sign and axis say little.", "The remaining notes are on the crystal's structure and ground state.", "In r²SCAN, a gap as narrow as this crystal's is often half the real one, or less."]}, "run_times": {"this_property": ["r²SCAN single point with electric field gradients (40 atoms, 48 k-points, spin-polarised): 65 s on 16 vCPUs (AMD EPYC).", "r²SCAN single point (40 atoms, 48 k-points, spin-polarised): 83 s on 16 vCPUs (AMD EPYC).", "Together these used 39 vCPU-minutes."]}}